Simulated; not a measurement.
{"material": "Fm-3m Pt(111) on Pmn2₁ WTe₂(001)", "family": "joints between two conductors", "design": {"substrate": "WTe2", "film": "Pt", "fit": 1}, "method": "One abrupt interface between two stoichiometric slabs in vacuum, at 0 K, with the film strained to the substrate. Indices are on the axes of each space group's standard setting. Each crystal was relaxed beforehand in r²SCAN+rVV10 in VASP. The learned potential PET-MAD ranked its faces and endings, and with D3 chose the arrangement, and but for magnetic metals and some other magnets set the film's thinning and inner displacements and each slab's far face, which DFT holds as they are. r²SCAN+rVV10 in our DFT code (PAW, 480 eV, dipole correction) relaxed up to 6 Å on each side of the interface, and the same atoms of each slab alone, for up to three pairs of endings. The values are those of the pair with the highest work of separation less the cost of its two cuts, which is the potential's less what the bare slabs gain in DFT.", "check_against_measurements": {"summary": "The works were compared with published values for 30 pairs. The 6 pairs of solid elements, whose values rest on estimated surface energies, were 0.27 J/m² off (root mean square), but the 24 of a metal on a carbide, nitride or boride, mostly measured as liquid drops and then raised by 28% (the median by which the solid metals' calculated surface energies exceed their liquids' measured surface tensions), were 1.3 J/m² too high on average, and their differences hardly beat predicting none (1.15 against 1.26 J/m²). The work functions of 41 faces, nearly all of elements, were 0.31 eV off, and 0.11 eV too low on average. Works between other compounds, and the distance, are unchecked. About a fifth of the library was added after this comparison: most of its magnets, ordered alloys and semimetals, every crystal of over 24 atoms, and those with Pr, Nd or a noble gas.", "properties": {"work of separation": {"bar": "missed, with an error in a change of 1.18 J/m², against a bar of 0.45 and 1.44 for predicting no change", "least_change_taken_as_resolved": "1.45 J/m²"}, "contact potential": {"bar": "missed, with an error in a change of 0.41 eV, against a bar of 0.30 and 0.82 for predicting no change", "least_change_taken_as_resolved": "0.45 eV"}}}, "warnings": ["Nothing tests how far the two crystals would react in time, or whether this interface could be grown. Other faces, endings or oxygen contents can give very different values."], "caution": "Some of these results are doubtful; see the notes after them.", "substrate": {"formula": "WTe2", "space_group": "Pmn2_1", "lattice_lengths_A": [3.497, 6.279, 14.387], "face": "(001)", "cells_in_the_ending": 1, "outer_planes_before_relaxing": "Te, Te at 0.6 Å, W₂ at 2.1 Å", "on_the_relaxed_bare_face": "each element's outermost atom lies at a depth of 0.0 Å for Te and 2.0 Å for W", "bare_work_function_eV": 4.66}, "film": {"formula": "Pt", "space_group": "Fm-3m", "lattice_lengths_A": [3.935, 3.935, 3.935], "face": "(111)", "cells_in_the_ending": 1, "outer_planes_before_relaxing": "Pt, Pt at 2.3 Å", "note": "The lattice lengths are the unstrained crystal's, and the bare levels the strained film's.", "bare_work_function_eV": 5.79}, "fit": "19 cells of Pt(111) on 6 of WTe₂(001), with [5-3-2] along [310], in 131.7 Å² and 186 atoms; the film is strained by +3.5% and −0.1% in the plane and −2.0% along its normal", "values": {"work_of_separation_J_per_m2": 1.51, "shortest_distance_across_A": 2.47, "contact_potential_eV": 1.14}, "standard_errors": {}, "definitions": {"work_of_separation_J_per_m2": "The energy to part the interface into two relaxed slabs, with the film still strained.", "shortest_distance_across_A": "The shortest distance between an atom of the substrate and one of the film.", "contact_potential_eV": "The film's work function less the substrate's, on the bare faces that join."}, "search": ["the learned potential PET-MAD, with D3's dispersion, relaxed 32 placings, and has a work of separation of 1.62 J/m² for this one", "WTe₂ ends, before relaxing and in one cell of its face, in Te, Te at 0.6 Å, W₂ at 2.1 Å"], "other_endings": [], "bonding": "shortest distance across 2.47 Å (Pt–Te, the film's atom first); contacts within 1.17 times their covalent radii and 0.7 Å of both atoms' shortest: Pt–Te 15.2 per nm² at 2.47–3.14 Å", "structure": {"cell_A": [[10.49, 6.279, 0.0], [-10.49, 6.279, 0.0], [0.0, 0.0, 38.4]], "symbols": "Te Te W W Te Te Te Te W W Te Te Te Te W W Te Te Te Te W W Te Te Te Te W W Te Te Te Te W W Te Te Te Te W W Te Te Te Te W W Te Te Te Te W W Te Te Te Te W W Te Te Te Te W W Te Te Te Te W W Te Te Pt Pt Pt Pt Pt Pt Pt Pt Pt Pt Pt Pt Pt Pt Pt Pt Pt Pt Pt Pt Pt Pt Pt Pt Pt Pt Pt Pt Pt Pt Pt Pt Pt Pt Pt Pt Pt Pt Pt Pt Pt Pt Pt Pt Pt Pt Pt Pt Pt Pt Pt Pt Pt Pt Pt Pt Pt Pt Pt Pt Pt Pt Pt Pt Pt Pt Pt Pt Pt Pt Pt Pt Pt Pt Pt Pt Pt Pt Pt Pt Pt Pt Pt Pt Pt Pt Pt Pt Pt Pt Pt Pt Pt Pt Pt Pt Pt Pt Pt Pt Pt Pt Pt Pt Pt Pt Pt Pt Pt Pt Pt Pt Pt Pt", "substrate_atoms": 72, "positions_from_the_learned_potential_A": [[-5.24, 8.16, 6.89], [3.5, 4.99, 7.5], [3.5, 2.51, 8.87], [-5.25, 6.55, 9.08], [5.24, 4.06, 10.44], [-6.99, 7.17, 11.06], [3.49, 4.61, 14.09], [-5.3, 7.79, 14.5], [5.15, 3.91, 16.08], [3.42, 6.21, 16.29], [3.54, 2.28, 17.62], [5.26, 5.59, 18.17], [-1.74, 8.16, 6.89], [7.0, 4.99, 7.5], [-3.49, 8.79, 8.87], [-1.75, 6.55, 9.08], [-1.75, 10.34, 10.44], [-3.5, 7.17, 11.06], [7.04, 4.47, 14.21], [-1.63, 7.7, 14.75], [-1.61, 10.17, 16.16], [7.14, 6.16, 16.3], [-3.54, 8.62, 17.56], [8.77, 5.52, 18.35], [1.76, 1.88, 6.89], [0.0, 4.99, 7.5], [0.01, 2.51, 8.87], [-8.74, 6.55, 9.08], [1.74, 4.06, 10.44], [-0.0, 0.9, 11.06], [0.06, 4.55, 14.17], [1.72, 1.44, 14.72], [1.85, 3.9, 16.14], [0.24, 6.21, 16.29], [-0.09, 2.5, 17.64], [1.8, 5.49, 18.36], [1.76, 8.16, 6.89], [0.0, 11.27, 7.5], [0.01, 8.79, 8.87], [1.75, 6.55, 9.08], [1.74, 10.34, 10.44], [-0.0, 7.17, 11.06], [-0.0, 10.87, 14.1], [1.78, 7.75, 14.68], [1.71, 10.23, 16.06], [10.35, 6.23, 16.26], [0.11, 8.65, 17.8], [-8.71, 5.69, 18.06], [5.25, 8.16, 6.89], [-6.99, 4.99, 7.5], [3.5, 8.79, 8.87], [5.24, 6.55, 9.08], [-5.25, 4.06, 10.44], [3.5, 7.17, 11.06], [-7.0, 4.47, 14.05], [5.3, 7.6, 14.72], [-5.14, 3.86, 15.94], [-6.91, 6.2, 16.1], [3.57, 8.73, 17.58], [-5.23, 5.52, 17.98], [-1.74, 1.88, 6.89], [-3.49, 4.99, 7.5], [-3.49, 2.51, 8.87], [8.74, 6.55, 9.08], [-1.75, 4.06, 10.44], [6.99, 7.17, 11.06], [-3.49, 4.56, 13.9], [-1.8, 1.44, 14.64], [-1.87, 3.95, 15.97], [-3.62, 6.25, 16.04], [-3.46, 2.42, 17.61], [-1.8, 5.68, 17.93], [-1.47, 10.15, 31.51], [-2.76, 9.14, 29.27], [-0.18, 11.11, 27.07], [-1.46, 10.08, 24.88], [-2.72, 9.03, 22.64], [-1.23, 8.43, 20.37], [-8.1, 6.84, 31.51], [-9.38, 5.84, 29.27], [-6.8, 7.8, 27.07], [-8.05, 6.81, 24.86], [-9.35, 5.82, 22.7], [-7.9, 5.12, 20.44], [-0.37, 0.23, 31.51], [8.84, 5.51, 29.27], [0.93, 1.19, 27.07], [10.15, 6.47, 24.89], [8.86, 5.46, 22.74], [-0.14, 11.07, 20.51], [7.36, 6.18, 31.51], [6.08, 5.18, 29.27], [8.66, 7.14, 27.07], [7.37, 6.14, 24.89], [6.11, 5.12, 22.71], [-2.88, 10.71, 20.5], [-4.23, 9.82, 31.51], [-5.52, 8.81, 29.27], [-2.94, 10.78, 27.07], [-4.21, 9.73, 24.86], [-5.46, 8.75, 22.56], [-3.96, 8.21, 20.2], [3.5, 3.21, 31.51], [2.21, 2.2, 29.27], [4.79, 4.17, 27.07], [3.53, 3.15, 24.86], [2.27, 2.18, 22.63], [-6.75, 7.97, 20.22], [0.74, 2.88, 31.51], [-0.55, 1.87, 29.27], [2.03, 3.84, 27.07], [0.76, 2.82, 24.87], [-0.52, 1.82, 22.66], [0.99, 1.16, 20.43], [-2.02, 2.55, 31.51], [7.18, 7.82, 29.27], [-0.73, 3.51, 27.07], [-2.02, 2.5, 24.85], [7.17, 7.77, 22.65], [8.68, 7.11, 20.48], [5.71, 8.5, 31.51], [4.42, 7.49, 29.27], [-3.49, 3.18, 27.07], [5.71, 8.47, 24.85], [4.41, 7.47, 22.67], [5.88, 6.81, 20.47], [2.95, 8.17, 31.51], [1.66, 7.16, 29.27], [4.24, 9.12, 27.07], [2.95, 8.14, 24.87], [1.65, 7.14, 22.71], [3.12, 6.52, 20.5], [4.6, 5.85, 31.51], [3.32, 4.85, 29.27], [5.9, 6.81, 27.07], [4.61, 5.81, 24.88], [3.34, 4.81, 22.69], [4.86, 4.18, 20.43], [1.84, 5.52, 31.51], [0.56, 4.51, 29.27], [3.14, 6.48, 27.07], [1.85, 5.46, 24.88], [0.53, 4.43, 22.67], [2.03, 3.8, 20.45], [-0.92, 5.19, 31.51], [-2.2, 4.18, 29.27], [0.38, 6.15, 27.07], [-0.93, 5.11, 24.86], [-2.21, 4.06, 22.53], [-0.7, 3.33, 20.24], [-3.68, 4.86, 31.51], [-4.96, 3.85, 29.27], [-2.38, 5.82, 27.07], [-3.67, 4.79, 24.83], [-4.96, 3.77, 22.53], [-3.5, 3.04, 20.2], [-6.44, 4.53, 31.51], [2.76, 9.8, 29.27], [-5.14, 5.49, 27.07], [-6.41, 4.49, 24.83], [2.79, 9.77, 22.6], [4.16, 9.08, 20.2], [1.29, 10.48, 31.51], [0.0, 9.47, 29.27], [-7.91, 5.16, 27.07], [1.32, 10.44, 24.87], [0.03, 9.42, 22.69], [1.44, 8.78, 20.34], [0.19, 7.84, 31.51], [-1.1, 6.83, 29.27], [1.48, 8.79, 27.07], [0.18, 7.77, 24.88], [-1.1, 6.75, 22.67], [0.35, 6.11, 20.52], [-2.58, 7.5, 31.51], [-3.86, 6.5, 29.27], [-1.28, 8.46, 27.07], [-2.57, 7.42, 24.86], [-3.83, 6.43, 22.59], [-2.36, 5.75, 20.4], [-5.34, 7.17, 31.51], [-6.62, 6.17, 29.27], [-4.04, 8.13, 27.07], [-5.31, 7.11, 24.84], [-6.59, 6.16, 22.6], [-5.14, 5.48, 20.45]], "relaxed_positions_A": [[-5.24, 8.16, 6.89], [3.5, 4.99, 7.5], [3.5, 2.51, 8.87], [-5.25, 6.55, 9.08], [5.24, 4.06, 10.44], [-6.99, 7.17, 11.06], [3.47, 4.5, 14.14], [-5.28, 7.72, 14.61], [5.24, 3.88, 16.09], [3.45, 6.11, 16.34], [3.52, 2.24, 17.64], [5.27, 5.51, 18.22], [-1.74, 8.16, 6.89], [7.0, 4.99, 7.5], [-3.49, 8.79, 8.87], [-1.75, 6.55, 9.08], [-1.75, 10.34, 10.44], [-3.5, 7.17, 11.06], [7.02, 4.46, 14.14], [-1.69, 7.68, 14.75], [-1.71, 10.15, 16.13], [7.07, 6.11, 16.29], [-3.53, 8.53, 17.62], [8.75, 5.48, 18.31], [1.76, 1.88, 6.89], [0.0, 4.99, 7.5], [0.01, 2.51, 8.87], [-8.74, 6.55, 9.08], [1.74, 4.06, 10.44], [0.0, 0.9, 11.06], [0.04, 4.53, 14.12], [1.68, 1.42, 14.72], [1.73, 3.87, 16.14], [0.13, 6.14, 16.3], [-0.08, 2.39, 17.69], [1.77, 5.46, 18.35], [1.76, 8.16, 6.89], [0.0, 11.27, 7.5], [0.01, 8.79, 8.87], [1.75, 6.55, 9.08], [1.74, 10.34, 10.44], [0.0, 7.17, 11.06], [-0.02, 10.77, 14.12], [1.78, 7.7, 14.75], [1.75, 10.19, 16.08], [10.41, 6.14, 16.28], [0.03, 8.59, 17.81], [-8.75, 5.59, 18.16], [5.25, 8.16, 6.89], [-6.99, 4.99, 7.5], [3.5, 8.79, 8.87], [5.24, 6.55, 9.08], [-5.25, 4.06, 10.44], [3.5, 7.17, 11.06], [-7.03, 4.47, 14.03], [5.25, 7.6, 14.74], [-5.23, 3.85, 15.96], [-7.02, 6.14, 16.17], [3.54, 8.64, 17.66], [-5.26, 5.49, 18.02], [-1.74, 1.88, 6.89], [-3.49, 4.99, 7.5], [-3.49, 2.51, 8.87], [8.74, 6.55, 9.08], [-1.75, 4.06, 10.44], [6.99, 7.17, 11.06], [-3.51, 4.48, 13.97], [-1.77, 1.4, 14.68], [-1.81, 3.9, 15.99], [-3.57, 6.14, 16.12], [-3.49, 2.38, 17.62], [-1.8, 5.55, 18.04], [-1.46, 10.1, 31.53], [-2.75, 9.1, 29.29], [-0.16, 11.06, 27.09], [-1.46, 10.05, 24.91], [-2.71, 9.01, 22.67], [-1.22, 8.38, 20.39], [-8.08, 6.8, 31.53], [-9.37, 5.79, 29.29], [-6.79, 7.76, 27.09], [-8.04, 6.76, 24.9], [-9.35, 5.76, 22.74], [-7.88, 5.04, 20.51], [-0.36, 0.19, 31.53], [8.85, 5.46, 29.29], [0.94, 1.15, 27.09], [10.16, 6.43, 24.93], [8.87, 5.42, 22.77], [-0.14, 10.97, 20.51], [7.37, 6.14, 31.53], [6.09, 5.13, 29.29], [8.67, 7.1, 27.09], [7.38, 6.12, 24.93], [6.11, 5.11, 22.75], [-2.89, 10.68, 20.52], [-4.22, 9.77, 31.53], [-5.51, 8.77, 29.29], [-2.93, 10.73, 27.09], [-4.2, 9.71, 24.89], [-5.44, 8.73, 22.61], [-3.97, 8.17, 20.26], [3.51, 3.16, 31.53], [2.22, 2.16, 29.29], [4.8, 4.12, 27.09], [3.56, 3.1, 24.89], [2.28, 2.13, 22.67], [-6.75, 7.93, 20.26], [0.75, 2.83, 31.53], [-0.54, 1.83, 29.29], [2.04, 3.79, 27.09], [0.78, 2.76, 24.9], [-0.49, 1.75, 22.69], [1.02, 1.06, 20.43], [-2.01, 2.5, 31.53], [7.19, 7.78, 29.29], [-0.72, 3.46, 27.09], [-2.0, 2.45, 24.87], [7.18, 7.73, 22.67], [8.7, 7.01, 20.49], [5.72, 8.45, 31.53], [4.43, 7.45, 29.29], [-3.48, 3.13, 27.09], [5.72, 8.44, 24.88], [4.4, 7.44, 22.71], [5.89, 6.76, 20.48], [2.96, 8.12, 31.53], [1.67, 7.11, 29.29], [4.25, 9.08, 27.09], [2.96, 8.1, 24.92], [1.65, 7.07, 22.77], [3.11, 6.46, 20.53], [4.61, 5.81, 31.53], [3.33, 4.8, 29.29], [5.91, 6.77, 27.09], [4.62, 5.78, 24.92], [3.34, 4.77, 22.74], [4.84, 4.16, 20.47], [1.85, 5.48, 31.53], [0.57, 4.47, 29.29], [3.15, 6.44, 27.09], [1.85, 5.41, 24.92], [0.56, 4.36, 22.71], [2.06, 3.78, 20.46], [-0.91, 5.15, 31.53], [-2.19, 4.14, 29.29], [0.39, 6.11, 27.09], [-0.92, 5.05, 24.89], [-2.17, 3.99, 22.57], [-0.65, 3.25, 20.26], [-3.67, 4.82, 31.53], [-4.95, 3.81, 29.29], [-2.37, 5.78, 27.09], [-3.65, 4.74, 24.84], [-4.95, 3.73, 22.56], [-3.48, 2.99, 20.21], [-6.43, 4.49, 31.53], [2.78, 9.76, 29.29], [-5.13, 5.45, 27.09], [-6.39, 4.45, 24.86], [2.79, 9.71, 22.67], [4.18, 9.03, 20.26], [1.3, 10.43, 31.53], [0.02, 9.43, 29.29], [-7.89, 5.11, 27.09], [1.32, 10.39, 24.91], [0.03, 9.36, 22.73], [1.45, 8.69, 20.4], [0.2, 7.79, 31.53], [-1.09, 6.78, 29.29], [1.49, 8.75, 27.09], [0.18, 7.73, 24.93], [-1.07, 6.69, 22.72], [0.36, 6.04, 20.54], [-2.56, 7.46, 31.53], [-3.85, 6.45, 29.29], [-1.27, 8.42, 27.09], [-2.56, 7.39, 24.9], [-3.82, 6.41, 22.65], [-2.38, 5.74, 20.48], [-5.32, 7.13, 31.53], [-6.61, 6.12, 29.29], [-4.03, 8.09, 27.09], [-5.29, 7.08, 24.87], [-6.59, 6.14, 22.66], [-5.13, 5.49, 20.48]], "largest_force_eV_per_A": 0.086}, "notes_on_the_results": {"warnings": ["WTe₂ has few states at its Fermi level, which its faces, strain or doping can therefore move, and it's calculated without spin–orbit coupling."]}, "run_times": ["structure search with the learned potential PET-MAD and D3 (186 atoms): 335 s on 16 vCPUs (AMD EPYC).", "r²SCAN+rVV10 relaxation of a slab in our DFT code, 3 runs (72 to 186 atoms): 263 to 3,808 s each on 16 vCPUs (Intel Xeon).", "r²SCAN+rVV10 single point of a slab in our DFT code (186 atoms): 395 s on 60 vCPUs (AMD EPYC).", "r²SCAN+rVV10 single point of a slab in our DFT code, 2 runs (72 to 114 atoms): 106 to 297 s each on 16 vCPUs (Intel Xeon)."]}